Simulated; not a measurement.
{"formula": "NH4CoPO4·H2O", "space_group": "Pnma", "property": "refractive index and optical absorption", "method": {"name": "r²SCAN+U+rVV10 by independent particles, moved to HSE06's gap, without excitons, local fields, phonons or spin–orbit coupling", "program": "dft", "known_error": "We have no test on magnets, and in our tests on 54 other crystals with direct gaps over 1.2 eV, it missed the refractive index measured below the gap by 3% on average."}, "notes": ["In a magnet one shift for all transitions is crude, and those within an ion's own shell, which colour many such crystals, are missing. Local fields would lower the index and the absorption most for light polarised perpendicular to its layers. In our tests on four layered semiconductors, that index less the one within the layers was 0.2 to 0.6 too high, so a large birefringence may be half the real one, and a small one many times too small or of the wrong sign.", "The onsets share the error of HSE06's gap. In our tests on 44 magnetic insulators of 3d metals, HSE06 missed the measured gap, mostly an edge of absorption, by 0.7 eV on average, and was usually too wide.", "The remaining notes are on the crystal's structure and ground state.", "In our tests on oxides, the gap in r²SCAN with a U missed measured ones by 0.5 eV on average, and was about as often too wide as too narrow.", "r²SCAN+U+rVV10 can choose the wrong magnetic order, or give one to a crystal that really has none."], "structure": {"cell": {"a": 17.42, "b": 5.594, "c": 4.752}, "sites": [["N", "4c", 0.014, 0.25, 0.2434], ["H", "4c", 0.4778, 0.25, 0.4315], ["H", "4c", 0.4818, 0.25, 0.071], ["H", "8d", 0.0472, 0.0982, 0.2408], ["H", "8d", 0.155, 0.1111, 0.8164], ["Co", "4c", 0.2371, 0.25, 0.3897], ["P", "4c", 0.3467, 0.25, 0.817], ["O", "4c", 0.1474, 0.25, 0.6947], ["O", "4c", 0.333, 0.25, 0.1319], ["O", "4c", 0.4335, 0.25, 0.7567], ["O", "8d", 0.1914, 0.5302, 0.1692]], "relaxed_in": "r²SCAN+U+rVV10 (U = 2.3 eV on Co)", "starting_structure": "a calculated one from the Materials Project"}, "values": {"refractive_index_at_long_wavelengths": 1.63, "electronic_permittivity": 2.64, "refractive_index_at_589_nm": 1.64, "refractive_index_at_589_nm_by_polarisation": {"along a": 1.62, "along b": 1.64, "along c": 1.65}, "birefringence_at_long_wavelengths": 0.031, "birefringence_at_589_nm": 0.032, "abbe_number": 65, "onset_of_direct_absorption_at_1_per_μm_eV": 4.93, "onset_above_band_gap_eV": 0.29, "onset_of_direct_absorption_at_10_per_μm_eV": 7.23, "direct_absorption_at_589_nm_per_μm": 0, "efficiency_of_an_ideal_solar_cell_0.5_μm_thick_by_direct_absorption_percent": 0.0}, "ground_state": {"method": "r²SCAN+U+rVV10", "program": "dft", "energy_above_hull_meV_per_atom": 0, "magnetic_order": "antiferromagnetic"}, "notes_on_the_results": {"notes": ["Every transition is moved up by 1.21 eV, which makes the least direct gap 4.64 eV, as in HSE06. That is also its band gap.", "The transition across r²SCAN+U+rVV10's least direct gap, at Γ, is forbidden or nearly so: its Kane energy 2|p|²/m is under 0.01 eV. The first transition at that point whose mean Kane energy is 1 eV or more lies 2.91 eV higher.", "Some polarisation reaches 1 per μm at 4.77 eV, and each has done so by 5.49 eV. But they don't all reach it at once until 6.22 eV. By axis, it is first reached at 5.15 eV along a, 4.77 eV along b and 5.48 eV along c.", "Up to 12 eV, the mean ε₂, smoothed, has a peak of 1.0 at 7.6 eV."]}, "run_times": {"this_property": ["HSE06 single point with band energies (56 atoms, 12 k-points, bands at 6 k-points, spin-polarised): 2.2 min on 16 vCPUs (AMD EPYC).", "r²SCAN+U+rVV10 single point with independent-particle optics, 2 runs (56 atoms, 100 k-points, spin-polarised): 2.6 min (1 k-point for the optics, 95 empty bands) and 31 min (142 empty bands) on 16 vCPUs (AMD EPYC).", "Together these used 9.5 vCPU-hours."]}}